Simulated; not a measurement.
{"formula": "CdGaSbS", "space_group": "R3m", "property": "point defect", "of": {"defect": "O on Sb's site"}, "method": {"name": "r²SCAN+rVV10 supercell at one k-point, searched from several starting structures in PBEsol, corrected for its size, and set against HSE06's band edges", "program": "VASP 6.6.1, with our DFT code for the band edges and the permittivity, and pydefect 0.10.1 for the correction", "known_error": "Twenty donors' levels were 0.15 eV from measured ones on average, but the seven deeper than 0.1 eV were 0.4 off and the worst 1.4; formation energies were 0.5 eV off for Schottky and Frenkel pairs, nearly all in halides, and a like calculation of neutral oxygen vacancies was 0.8 eV off."}, "notes": ["Charges from +1 to −1 were calculated, in a supercell of 48 atoms whose images lie 11.2 Å apart. There, at one mean-value k-point, away from Γ, VASP relaxed eleven defect structures with PBEsol, and then, with r²SCAN+rVV10, the best at each charge that the defect held. A relaxation stops, often at its first step in the second functional, once it is predicted to gain under 4 meV more in the first or 8 meV in the second, and that gain is counted. One that runs out of steps may have up to 50 meV left. The size correction (after Kumagai and Oba) uses a static permittivity of 11.7 to 12.4 by axis.", "O₂ is taken as no richer than at 1000 K and 1 bar, and all else is at 0 K.", "Only the nearest neighbours are listed, so longer bonds may be left out.", "The remaining notes are on the crystal's structure and ground state.", "Without spin–orbit coupling, a narrow gap in r²SCAN+rVV10 of a compound of Sb, Te, Hg or Tl can be too wide as well as too narrow.", "With spin–orbit coupling a gap in r²SCAN+rVV10 is usually too narrow, so it needn't be nearer the real one than the gap without."], "structure": {"cell": {"a": 4.239, "c": 20.65}, "sites": [["Cd", "3a", 0, 0, 0], ["Ga", "3a", 0, 0, 0.489], ["Sb", "3a", 0, 0, 0.8655], ["S", "3a", 0, 0, 0.3762]], "relaxed_in": "r²SCAN+rVV10", "starting_structure": "a calculated one, made by putting other elements into a structure from the Materials Project or the Crystallography Open Database and relaxing it with the learned potential PET-OMat"}, "values": {"host_band_gap_eV": 0.91, "stable_charges": [1, -1], "transition_levels": [{"charges": "+1/-1", "above_valence_band_eV": 0.75, "below_conduction_band_eV": 0.16}], "formation_energy_with_fermi_level_at_valence_band_top_eV": {"+1": 1.79, "0": 2.66, "-1": 3.29}, "formation_energy_with_fermi_level_in_mid_gap_eV": 2.25, "growth_for_these_energies": {"favours_the_defect": "most", "chemical_potentials_from_elements_at_0_K_eV": {"O": -3.55, "Sb": -0.37}, "in_equilibrium_with": ["the phases into which the crystal would decompose, in its place", "solid GaSb from the Materials Project", "solid GaO from our own calculations"]}, "capture_of_a_carrier": {"charge_before": -1, "captures": "hole", "zero_phonon_line_eV": 0.62, "relaxation_energy_eV": 0.57, "mean_phonon_energy_meV": 19, "huang_rhys_factor": 29.7, "classical_barrier_to_nonradiative_capture_eV": 0.0, "emission_peak_if_radiative_eV": null, "emission_width_at_300_K_eV": null}}, "ground_state": {"method": "r²SCAN+rVV10", "program": "our DFT code", "energy_above_hull_meV_per_atom": 14, "magnetic_order": "none"}, "repeats": [{"of": "the study of a defect", "report": ["Where the record gives no value, any figure that this repeat has for it isn't a value either.", "With r²SCAN+rVV10, our DFT code recomputed the charge states that are stable or nearly so, on VASP's structures, with its own PAW files and elemental energies. The conditions of growth, the permittivity and HSE06's shift of the band edges weren't recomputed. Our DFT code's orbitals weren't examined, so VASP's runs decide which states count, and which of them move with a band edge. VASP's values are in brackets. Counting from the valence-band top, it has (+1/−1) at 0.77 eV (0.75 eV). The defect's formation energy in mid-gap is 2.35 eV (2.25 eV). In our DFT code the defect's light has no value, since at a charge of 0 its lowest state isn't the one from which VASP's light comes.", "The repeat doesn't remove any doubt that the notes give."], "run_times": {"this_calculation": ["Our DFT code, r²SCAN+rVV10 single point, 5 runs (48 atoms, 1 k-point): from 36 s to 82 s (spin-polarised) on 4 vCPUs (Intel Xeon), summing to 4.7 min.", "pydefect, finite-size charge corrections, 3 runs: 2 to 3 s each on 4 vCPUs (AMD EPYC), summing to 7 s.", "Our DFT code, r²SCAN+rVV10 single point with band energies, 2 runs (4 atoms, 196 k-points): 9 s (bands at 4 k-points) and 11 s (bands at 26 k-points) on 4 vCPUs (Intel Xeon).", "Together these used 21 vCPU-minutes."]}}], "notes_on_the_results": {"notes": ["Aligned by the mean electrostatic potential, HSE06's valence-band top lies 0.17 eV below r²SCAN+rVV10's, and its conduction-band bottom 0.23 eV above r²SCAN+rVV10's, whose gap is 0.50 eV with the supercell's settings. These values leave out spin–orbit coupling, which narrows the ground state's gap by 0.20 eV. Unless it is said below, a deep level stays put while those edges move, so its depth changes by that edge's shift.", "The level (+1/−1) takes more than one electron at once (negative U), and there the charge 0 lies 0.12 eV higher.", "At a charge of +1, it has 3 Ga at 1.99 to 2.02 Å, where Sb had 3 Ga at 2.60 Å and 1 Cd at 2.78 Å (of which 1 Cd is now 4.21 Å away), and lies 0.7 Å off the site, and one Cd atom has moved 0.7 Å away from the defect's site. At a charge of −1, it has 3 Ga at 1.94 to 2.07 Å, where Sb had 3 Ga at 2.60 Å and 1 Cd at 2.78 Å (of which 1 Cd is now 3.25 Å away), and lies 0.9 Å off the site, and one Ga atom has moved 1.0 Å towards the defect's site.", "These energies put the crystal 14 meV per atom above its competing phases of other formulas, which is within the functional's error, so it is taken as level with them, which narrows the chemical potentials' range or fixes them.", "At a charge of −1 the defect can capture a hole from the valence-band top, which frees 0.62 eV. The atoms then move, by 9.5 amu^½ Å in mass-weighted distance, and give 0.57 eV to phonons, so the emission peaks at 0.06 eV. Of that relaxation, 0.04 eV is the correction for the cell's size, mostly for the ions' polarisation beyond it. The motion and its forces are only those within the cell. By the forces that set off that motion, the phonons' mean energy is 19 meV, and so the Huang–Rhys factor is 30. That makes the band 0.24 eV wide at half its height in the cold, and 0.41 eV at 300 K. The two states' parabolas cross 0.00 eV up, which is the classical barrier to capture without light. Any error in HSE06's gap passes into these energies. This capture is at the level (0/−1), 0.62 eV above the valence-band top and 0.29 eV below the conduction-band bottom. That isn't among the levels above, since the state at a charge of 0 misses being stable by 0.12 eV where it comes nearest. In that state, with one unpaired electron and 31% of the atoms' spin on one Cd, it has 3 Ga at 1.99 Å, where Sb had 3 Ga at 2.60 Å and 1 Cd at 2.78 Å (of which 1 Cd is now 3.32 Å away), and lies 0.7 Å off the site. Stiff modes rule the phonons' mean energy, so the Huang–Rhys factor is a lower bound. By these energies so much of what the capture frees goes to phonons that it would hardly give light, so its peak and width are only for information. In our tests in GaN, this method's emission peaks were 0.15 to 0.9 eV too low."]}, "run_times": {"this_property": ["Our DFT code, r²SCAN single point, 2 runs (4 atoms): 6 s (108 k-points) and 8 s (392 k-points) on 4 vCPUs (AMD EPYC).", "Our DFT code, r²SCAN single point with band energies, 4 runs (4 atoms): from 5 s (196 k-points, bands at 4 k-points) to 13 s (242 k-points, bands at 150 k-points) on 4 vCPUs (AMD EPYC), summing to 32 s.", "Our DFT code, HSE06 single point with band energies (4 atoms, 196 k-points, bands at 1 k-point): 36 s on 16 vCPUs (AMD EPYC).", "Our DFT code, r²SCAN DFPT Γ-point phonons, permittivity and Born charges with their ground state (4 atoms, 392 k-points, further k-points of its own for the field's response): 1.7 min on 4 vCPUs (AMD EPYC).", "pydefect, finite-size charge corrections, 12 runs: 2 to 3 s each on 4 vCPUs (AMD EPYC), summing to 27 s.", "Its runs, timed or not, include those on the perfect crystal, and any on an element, but not those behind its hull of competing phases."]}}